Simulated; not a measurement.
{"formula": "CaNi4As2", "space_group": "R-3m", "property": "orbital make-up of the electronic states", "method": {"name": "r²SCAN, with Löwdin's projections of the states", "program": "our DFT code", "known_error": "In our tests on 61 crystals, our DFT code and VASP agreed within 0.05 eV on a centre and 1 point on a share nine times in ten, but another choice of orbitals often changes a share by 10 to 60% of itself, and typically moves a centre by 0.1 eV, or by 0.3 for an early metal's d and 0.7 for a metal's p."}, "notes": ["Our DFT code projects the states on free atoms' orbitals, made orthogonal by Löwdin's method, and our own script averages over energy, so counts and shares are approximate.", "A shell's centre is the mean energy of the middle 80% of its filled states, over all its element's atoms, and its marks are the means around their 10% and 90% points. Its count includes its share of the bonds, so a formally empty shell has one too.", "Energies are from the Fermi level, and states are counted down to −12 eV, or −17 for As 4s and As 4p. A shell may have gaps between its marks, so its centre is a mean and needn't be a level. Weight in a distant band can pull a mark far out, and the centre too.", "Densities of states are of both spins, and are converged to about 5%, except beside narrow peaks and in dips. Those at the Fermi level are averaged over about 0.1 eV, so beside a steep edge they take in its tail.", "The rest of the states lies in shells that aren't named, such as most elements' outer s, or in no orbital, as between the atoms. Most metals' empty p shells aren't projected on, so their neighbours' counts and shares take in part of that weight.", "The empty d shell of Ca is projected on for the shares, and not for the counts.", "The d shell of Ca is wide enough to take in part of the neighbours' states, so its weight at the Fermi level can be too high."], "values": {"filled_shells": {"Ni 3d": {"electrons_per_atom": 8.9, "centre_eV": -1.92, "lower_mark_eV": -3.9, "upper_mark_eV": -0.7}, "As 4s": {"electrons_per_atom": 1.7, "centre_eV": -12.1, "lower_mark_eV": -12.9, "upper_mark_eV": -7.8}, "As 4p": {"electrons_per_atom": 4.1, "centre_eV": -4.35, "lower_mark_eV": -6.4, "upper_mark_eV": -1.2}}, "states_at_the_fermi_level_per_eV_per_atom": 0.64, "mean_states_per_eV_per_atom_in_ranges_from_the_fermi_level": {"−1.5 to 0 eV": 1.57, "−0.3 to 0 eV": 0.92, "0 to 0.3 eV": 0.5, "0 to 1.5 eV": 0.43}, "shares_at_the_fermi_level_percent": {"Ni 3d": 72, "As 4p": 17, "Ca 3d": 5, "As 4s": 1, "the rest": 6}, "states_at_the_fermi_level_per_eV_per_atom_of_its_element": {"Ca 3d": 0.23, "Ni 3d": 0.8, "As 4s": 0.022, "As 4p": 0.37}}, "structure": {"cell": {"a": 3.962, "c": 22.615}, "sites": [["Ca", "3a", 0, 0, 0], ["Ni", "6c", 0, 0, 0.1447], ["Ni", "6c", 0, 0, 0.4435], ["As", "6c", 0, 0, 0.2483]], "relaxed_in": "r²SCAN", "starting_structure": "a calculated one from the Alexandria database"}, "ground_state": {"method": "r²SCAN", "program": "our DFT code", "energy_above_hull_meV_per_atom": 38, "magnetic_order": "none"}, "notes_on_the_results": {"notes": ["Within 1.5 eV of the Fermi level the density of states, per eV and atom and averaged over about 0.1 eV, is highest (3.27) at −0.95 eV. It stays above half of that from −1.28 to −0.78 eV. Within 1.5 eV of the Fermi level it is lowest (0.19) at the upper end of that range.", "The remaining notes are on the crystal's structure and ground state.", "Another structure of this formula, one from OQMD in space group P4_2/mnm, lies 22 meV per atom below the crystal."]}, "run_times": {"this_property": ["Our DFT code, r²SCAN single point with density of states, 2 runs (7 atoms, 11×11×11 k-mesh, 19×19×19 k-mesh for the density of states): 34 to 48 s each on 16 vCPUs (Intel Xeon).", "Of these, the runs added for the analysis of the shells (methods run: r²SCAN) used 13 vCPU-minutes.", "Of these, the runs added for the analysis of the Fermi level (methods run: r²SCAN) used 9.1 vCPU-minutes.", "A calculation may also rest on runs that weren't added for it."]}}